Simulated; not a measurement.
{"formula": "Ba4GaGe3", "space_group": "Pmm2", "property": "Bader charges", "method": {"name": "r²SCAN, with Bader's analysis of the density", "program": "our DFT code", "known_error": "In our tests on over 100 crystals, our DFT code's and VASP's mean charges of an element differed by 0.01 e in the median, and by about 0.3 e at most, in perchlorates, where our DFT code's match a calculation with all the electrons."}, "notes": ["Sites are numbered by element in the order of the structure's list, and are given only where an element's atoms differ by 0.05 e or more.", "A Bader charge is not an oxidation state: in a salt it's usually smaller, and in an alloy it also counts how the atoms share the space.", "Our own script averages the atoms' charges, and gives any maximum of the density on a bond between two like atoms of a non-metal or metalloid to those atoms.", "Electrons between the atoms, as in an electride, count as an atom's unless the density has a maximum there."], "caution": "The crystal's structure or ground state is in some doubt; see the notes after the results.", "structure": {"cell": {"a": 4.342, "b": 5.049, "c": 12.304}, "sites": [["Ba", "1a", 0, 0, 0], ["Ba", "1b", 0, 0.5, 0.4893], ["Ba", "1c", 0.5, 0, 0.2679], ["Ba", "1d", 0.5, 0.5, 0.7711], ["Ga", "1a", 0, 0, 0.6917], ["Ge", "1b", 0, 0.5, 0.1958], ["Ge", "1c", 0.5, 0, 0.5674], ["Ge", "1d", 0.5, 0.5, 0.071]], "relaxed_in": "r²SCAN", "starting_structure": "a calculated one from the Alexandria database"}, "values": {"mean_charges_e": {"Ba": 1.14, "Ga": -0.87, "Ge": -1.23}, "charges_of_unlike_sites_e": {"Ge1": -1.14, "Ge2": -1.41, "Ge3": -1.13}, "mean_basin_volumes_Å3": {"Ba": 31.9, "Ga": 34.3, "Ge": 35.9}}, "ground_state": {"method": "r²SCAN", "program": "our DFT code", "energy_above_hull_meV_per_atom": 21, "magnetic_order": "ferromagnetic", "kind_of_order_is_decided_in_this_method": false}, "notes_on_the_results": {"notes": ["The remaining notes are on the crystal's structure and ground state.", "The magnetic order is undecided, since no order with opposed spins was tried. DFT often gives a metal weak moments that the real one lacks, so this one's may not be real."]}, "run_times": {"this_property": ["Our DFT code, r²SCAN single point with Bader charges (8 atoms, 336 k-points, spin-polarised): 64 s on 16 vCPUs (AMD EPYC)."]}}